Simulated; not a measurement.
{"formula": "ScZrCd6", "space_group": "P-6m2", "property": "optical response and colour of a metal", "method": {"name": "r²SCAN", "program": "dft", "known_error": "In our tests on 21 metals, its reflectance near 633 nm missed the measured one by 4 percentage points in the median, but by 19 to 28 in copper, TiN and AuAl₂, and in an earlier test by 38 in VN."}, "notes": ["The spectrum is that of independent particles, without local fields or spin–orbit coupling. The free electrons' damping isn't calculated, but taken as 0.1 eV. The transitions between bands are smeared by 0.1 eV, and their lifetimes, which would smooth peaks and dips, are left out.", "A reflectance is a flat surface's at normal incidence, and the colour is that of its mirror reflection in daylight. They and ε are means over polarisations. The film is free-standing and has that mean ε, and the sunlight is AM1.5G. The sphere is far smaller than the wavelength, and a value for a range is a mean over photon energy.", "The lowest plasmon is taken as the first energy at which ε₁ rises through zero with an ε₂ under 2, or under 5 if that zero is sharp. The strongest peak of energy loss can lie far higher. Over 8 eV ε₁ often grazes zero, so the plasmon can be many eV wide, and another zero could have counted. Its energy hasn't been tested against measurement."], "structure": {"cell": {"a": 6.314, "c": 4.858}, "sites": [["Sc", "1a", 0, 0, 0], ["Zr", "1d", "1/3", "2/3", 0.5], ["Cd", "3j", 0.5006, 0.4994, 0], ["Cd", "3k", 0.8334, 0.1666, 0.5]], "relaxed_in": "r²SCAN", "starting_structure": "a guess, made by putting other elements into another crystal's structure, and relaxing or resizing it with learned potentials"}, "values": {"unscreened_plasma_energy_of_free_electrons_eV": 3.62, "least_unscreened_plasma_energy_over_polarisations_eV": 3.49, "polarisation_of_plasmon_and_onset": "none, as they are those of the mean ε", "lowest_plasmon_eV": 11.53, "interband_onset_eV": null, "reflectance_percent": {"450 nm": 50, "550 nm": 49, "633 nm": 54, "650 nm": 56}, "permittivity_at_633_nm": {"ε1": -2.9, "ε2": 15}, "interband_ε2": {"0.5 eV": 68, "0.75 eV": 47, "1 eV": 40, "1.25 eV": 26, "1.5 eV": 21, "2 eV": 14, "3 eV": 9.4, "5 eV": 11}, "plasmonic_quality_−ε1/ε2_at_633_nm": 0.2, "colour_CIELAB": {"L*": 76, "a*": 3, "b*": 1, "C*": 3}, "sunlight_absorbed_by_an_opaque_piece_percent": 42, "daylight_through_a_10_nm_film_percent": 31, "width_of_hyperbolic_range_eV": 0.0, "absorption_of_a_small_sphere_in_water_um2_per_um3": {"400 to 700 nm": 20, "700 to 1350 nm": 5.5}, "mean_interband_ε2_from_800_to_2500_nm": 39}, "ground_state": {"method": "r²SCAN", "program": "dft", "energy_above_hull_meV_per_atom": 3, "magnetic_order": "none"}, "notes_on_the_results": {"notes": ["The free electrons' plasma energy is 3.62 eV (3.7 across c and 3.5 along c). The mean ε₁ first rises through zero at 2.24 eV, but with an ε₂ of 13 that is too damped to count as a plasmon. The lowest zero that is sharp, or has little loss, is the plasmon at 11.53 eV.", "Up to 8 eV, the mean ε₂ of the transitions between bands has a local peak of 17 at 4.0 eV. It is already over 1 at 0.3 eV, the lowest energy that is looked at, so no onset is given. A clear window, in which it stays under 1 just above the plasmon, is looked for only where the plasmon lies under 5 eV.", "At 633 nm, by axis, ε is −5.8 + 15i across c and 2.7 + 15i along c. Depending on the polarisation, it reflects 58% across c and 46% along c, a contrast of 12 points.", "Between 0.5 and 5 eV, a small sphere of it in water absorbs with its most prominent peak at 3.04 eV, where its cross-section for each volume is 31 μm² per μm³ and ε is 0.61 + 8.2i for the polarisation that absorbs most. By 5 eV that cross-section has risen further, to 44. The sphere's plasmon needs ε₁ near −3.5 and a small ε₂.", "From 1.87 eV to 2.59 eV, ε₁ is negative for one polarisation and positive for another, and that is the widest of several such stretches. But to count as hyperbolic it has to be larger in size than ε₂ in both, and no such range is 0.05 eV wide. Within that stretch it comes nearest at 2.09 eV, where ε is −4.4 + 13i across c and 5.2 + 16i along c.", "The remaining notes are on the crystal's structure and ground state.", "The crystal's relaxation began in space group Amm2 with 8 atoms in the primitive cell, and ended within 0.03 Å of the higher symmetry of space group P-6m2."]}, "run_times": {"this_property": ["r²SCAN single point with independent-particle optics (8 atoms, 360 k-points, 180-point k-mesh for the optics, 133 bands, k·p interpolation between the k-points): 45 s on 4 vCPUs (AMD EPYC)."]}}